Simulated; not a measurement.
{"formula": "CsPO3", "space_group": "Pnma", "property": "phonon spectrum", "method": {"name": "harmonic phonons by finite displacements in r²SCAN", "program": "Our DFT code for the forces and phonopy 4.13 for the dynamical matrices, with our own scripts for the force constants, their interpolation and the sums", "known_error": "In our tests of r²SCAN, 11 of 136 crystals with a measured structure had an imaginary mode, and in 7 crystals whose lowest mode was at 20i to 73i cm⁻¹, VASP's lay within 9 cm⁻¹ of it. Those tests had phonopy's usual interpolation, and not this one, which hasn't been tested against measurement. It's least sure for the softest sound waves, which it can make too stiff or too soft, above all in layers, chains or molecules."}, "notes": ["The force constants are from frozen waves at 8 distinct wavevectors, on a superlattice that is at least 9 Å across.", "The LO–TO splitting is from Born charges and ε∞ found by perturbation theory in our DFT code with r²SCAN.", "The optical frequencies at Γ are without the shift of the longitudinal modes.", "The zone's boundary is listed only where a wave doubles the cell.", "A negative frequency is an imaginary one.", "Wavevectors q are in the reciprocal axes of the conventional cell.", "The remaining notes are on the crystal's structure and ground state.", "The gap in r²SCAN is typically 20 to 30% too narrow, by our tests."], "caution": "Some of these results are doubtful; see the notes after them.", "structure": {"cell": {"a": 4.588, "b": 6.522, "c": 13.247}, "sites": [["Cs", "4c", 0.2164, 0.25, 0.0969], ["P", "4c", 0.334, 0.25, 0.8219], ["O", "4c", 0.1724, 0.25, 0.7137], ["O", "8d", 0.2212, 0.5531, 0.3753]], "relaxed_in": "r²SCAN", "starting_structure": "a calculated one from the Materials Cloud three-dimensional crystals database, as copied in the data set Massive Atomic Diversity"}, "values": {"has_imaginary_modes": true, "most_imaginary_frequency_cm-1": -42, "most_imaginary_at": "Γ", "highest_frequency_cm-1": 1308, "optical_frequencies_at_gamma_cm-1": [-42, -18, -10, 23, 38, 41, 44, 57, 58, 61, 62, 76, 82, 91, 95, 95, 97, 102, 102, 123, 125, 200, 209, 275, 275, 279, 282, 392, 394, 394, 396, 419, 419, 443, 449, 501, 503, 530, 530, 583, 590, 622, 626, 741, 744, 861, 861, 1007, 1021, 1076, 1132, 1143, 1144, 1241, 1247, 1250, 1255], "highest_longitudinal_frequency_at_gamma_cm-1": 1308, "frequencies_at_zone_boundary_cm-1": {"q = (0, 1/2, 1/2)": [-36, -36, 39, 39, 41, 41, 48, 48, 59, 59, 63, 63, 76, 76, 82, 82, 84, 84, 96, 96, 112, 112, 126, 126, 201, 201, 277, 277, 278, 278, 392, 392, 394, 394, 419, 419, 446, 446, 502, 502, 537, 537, 585, 585, 622, 622, 740, 740, 861, 861, 1009, 1009, 1073, 1073, 1143, 1143, 1264, 1264, 1294, 1294], "q = (0, 0, 1/2)": [-34, -34, 5, 5, 15, 15, 33, 33, 39, 39, 54, 54, 60, 60, 93, 93, 94, 94, 101, 101, 102, 102, 124, 124, 204, 204, 275, 275, 281, 281, 394, 394, 394, 394, 419, 419, 453, 453, 502, 502, 530, 530, 591, 591, 624, 624, 745, 745, 861, 861, 1022, 1022, 1133, 1133, 1143, 1143, 1243, 1243, 1254, 1254], "q = (0, 1/2, 0)": [-32, -32, 22, 22, 46, 46, 54, 54, 62, 62, 62, 62, 77, 77, 78, 78, 85, 85, 94, 94, 114, 114, 126, 126, 201, 201, 277, 277, 278, 278, 393, 393, 394, 394, 419, 419, 446, 446, 502, 502, 538, 538, 585, 585, 622, 622, 740, 740, 861, 861, 1009, 1009, 1073, 1073, 1143, 1143, 1264, 1264, 1294, 1294], "q = (1/2, 0, 0)": [24, 24, 30, 30, 41, 41, 48, 48, 61, 61, 69, 69, 75, 75, 78, 78, 100, 100, 101, 101, 114, 114, 124, 124, 269, 269, 278, 278, 316, 316, 317, 317, 445, 445, 448, 448, 484, 484, 493, 493, 495, 495, 496, 496, 727, 727, 728, 728, 963, 963, 969, 969, 1107, 1107, 1110, 1110, 1248, 1248, 1250, 1250], "q = (1/2, 0, 1/2)": [24, 24, 29, 29, 45, 45, 45, 45, 65, 65, 65, 65, 76, 76, 78, 78, 100, 100, 101, 101, 114, 114, 123, 123, 272, 272, 275, 275, 316, 316, 316, 316, 446, 446, 446, 446, 488, 488, 488, 488, 496, 496, 496, 496, 727, 727, 728, 728, 964, 964, 968, 968, 1108, 1108, 1110, 1110, 1248, 1248, 1250, 1250], "q = (1/2, 1/2, 1/2)": [33, 33, 33, 33, 53, 53, 53, 53, 56, 56, 56, 56, 73, 73, 73, 73, 112, 112, 112, 112, 114, 114, 114, 114, 267, 267, 267, 267, 323, 323, 323, 323, 445, 445, 445, 445, 486, 486, 486, 486, 499, 499, 499, 499, 725, 725, 725, 725, 963, 963, 963, 963, 1108, 1108, 1108, 1108, 1251, 1251, 1251, 1251], "q = (1/2, 1/2, 0)": [38, 38, 38, 38, 44, 44, 44, 44, 61, 61, 61, 61, 73, 73, 73, 73, 111, 111, 111, 111, 115, 115, 115, 115, 267, 267, 267, 267, 323, 323, 323, 323, 445, 445, 445, 445, 486, 486, 486, 486, 499, 499, 499, 499, 725, 725, 725, 725, 963, 963, 963, 963, 1108, 1108, 1108, 1108, 1251, 1251, 1251, 1251]}, "dispersion_cm-1": {"(ζ, 0, 0)": {"ζ = 0": [-42, -18, -10, 0, 0, 0, 23, 38, 41, 44, 57, 58, 61, 62, 76, 82, 91, 95, 95, 101, 102, 113, 123, 125, 200, 212, 275, 275, 279, 282, 392, 394, 394, 406, 419, 419, 443, 449, 501, 530, 530, 565, 583, 590, 622, 637, 741, 744, 861, 940, 1007, 1021, 1076, 1132, 1143, 1147, 1241, 1247, 1250, 1255], "ζ = 1/4*": [-39, -19, 28, 30, 35, 48, 48, 51, 54, 57, 59, 63, 64, 71, 77, 80, 89, 92, 96, 96, 119, 119, 133, 143, 218, 223, 279, 286, 288, 290, 356, 357, 403, 410, 448, 452, 456, 456, 504, 521, 522, 532, 538, 541, 664, 673, 749, 757, 909, 948, 995, 1005, 1083, 1106, 1132, 1135, 1243, 1248, 1249, 1254], "ζ = 1/2": [24, 24, 30, 30, 41, 41, 48, 48, 61, 61, 69, 69, 75, 75, 78, 78, 100, 100, 101, 101, 114, 114, 124, 124, 269, 269, 278, 278, 316, 316, 317, 317, 445, 445, 448, 448, 484, 484, 493, 493, 495, 495, 496, 496, 727, 727, 728, 728, 963, 963, 969, 969, 1107, 1107, 1110, 1110, 1248, 1248, 1250, 1250]}, "(0, ζ, 0)": {"ζ = 0": [-41, -18, -10, 0, 0, 0, 23, 38, 41, 44, 57, 58, 61, 62, 76, 82, 91, 95, 95, 97, 102, 123, 125, 142, 200, 209, 275, 275, 280, 282, 392, 394, 394, 396, 419, 419, 443, 449, 501, 503, 530, 539, 583, 590, 622, 626, 741, 744, 861, 861, 1007, 1021, 1076, 1132, 1143, 1144, 1241, 1247, 1255, 1308], "ζ = 1/4*": [-39, -24, 10, 31, 37, 41, 41, 45, 51, 54, 55, 57, 61, 67, 77, 79, 91, 92, 93, 95, 106, 125, 126, 133, 200, 205, 276, 276, 279, 280, 392, 394, 394, 395, 418, 419, 444, 448, 501, 502, 535, 539, 583, 588, 623, 623, 740, 743, 861, 861, 1006, 1018, 1072, 1100, 1143, 1143, 1255, 1256, 1272, 1305], "ζ = 1/2": [-32, -32, 22, 22, 46, 46, 54, 54, 62, 62, 62, 62, 77, 77, 78, 78, 85, 85, 94, 94, 114, 114, 126, 126, 201, 201, 277, 277, 278, 278, 393, 393, 394, 394, 419, 419, 446, 446, 502, 502, 538, 538, 585, 585, 622, 622, 740, 740, 861, 861, 1009, 1009, 1073, 1073, 1143, 1143, 1264, 1264, 1294, 1294]}, "(0, 0, ζ)": {"ζ = 0": [-42, -18, -10, 0, 0, 0, 23, 38, 41, 44, 57, 58, 61, 62, 82, 91, 95, 95, 97, 101, 102, 110, 123, 125, 200, 209, 275, 275, 279, 282, 392, 394, 394, 396, 419, 419, 449, 457, 501, 503, 530, 530, 590, 592, 622, 626, 744, 745, 861, 861, 1021, 1022, 1132, 1135, 1143, 1144, 1241, 1247, 1250, 1255], "ζ = 1/4*": [-39, -25, -4, 4, 8, 16, 21, 38, 41, 43, 55, 56, 59, 62, 88, 91, 94, 95, 97, 102, 102, 107, 123, 125, 201, 207, 275, 275, 280, 281, 392, 394, 394, 395, 419, 419, 450, 456, 502, 503, 530, 530, 590, 591, 622, 625, 745, 745, 861, 861, 1022, 1022, 1133, 1134, 1143, 1144, 1242, 1245, 1252, 1255], "ζ = 1/2": [-34, -34, 5, 5, 15, 15, 33, 33, 39, 39, 54, 54, 60, 60, 93, 93, 94, 94, 101, 101, 102, 102, 124, 124, 204, 204, 275, 275, 281, 281, 394, 394, 394, 394, 419, 419, 453, 453, 502, 502, 530, 530, 591, 591, 624, 624, 745, 745, 861, 861, 1022, 1022, 1133, 1133, 1143, 1143, 1243, 1243, 1254, 1254]}}, "density_of_states": {"bin_width_cm-1": 100, "percent_of_modes": [28, 10, 9, 6, 10, 8, 3, 4, 1, 4, 4, 4, 7, 0], "percent_imaginary": 2.3}, "mean_frequency_cm-1": null, "zero_point_energy_meV_per_atom": null, "vibrational_entropy_J_per_K_mol_atoms": null, "isochoric_heat_capacity_J_per_K_mol_atoms": null}, "ground_state": {"method": "r²SCAN", "program": "our DFT code", "energy_above_hull_meV_per_atom": 13, "magnetic_order": "none"}, "notes_on_the_results": {"notes": ["For the interpolation, each force constant, apart from the dipoles' part, which is summed by Ewald's method, is shared among its pair's periodic images, with weights that fall as the seventh power of their distance, and the shares are then adjusted to meet Born and Huang's conditions of rotational invariance and zero stress. That leaves the modes at the superlattice's own wavevectors as they were calculated.", "There are imaginary modes at 4 of the 8 wavevectors that were calculated. The lowest calculated mode is 42i cm⁻¹ at Γ. It has 95% of its kinetic energy on O. O moves furthest. So the crystal would distort at 0 K, unless zero-point motion prevents it. Heat can make such a structure stable, which harmonic phonons can't show.", "The sums over the modes don't count as values, since they need every mode to be real. With every imaginary mode, which is 2.3% of all, taken as a real one of the same size, the sums over the zone give a mean frequency of 432 cm⁻¹, a zero-point energy of 80.3 meV per atom, and at 298 K an entropy of 26.8 and a heat capacity of 17.4 J/(K·mol of atoms). The lowest gap in the spectrum runs from 145 to 200 cm⁻¹.", "The dispersion's lines are in the reciprocal axes of the conventional cell, and run from Γ up to the wave that doubles the primitive cell. A point with * is interpolated, which is least sure for the lowest branches, and can make a real mode imaginary, or an imaginary one real. At ζ = 0 the longitudinal modes have their shift for that direction. On a superlattice under 10 Å across, a low mode with * can be off by half or more, as one was in our test of HfVGe.", "The remaining notes are on the crystal's structure and ground state.", "The crystal lies 13 meV per atom above another structure of this formula, one from the Materials Project in space group P2_1/c."]}, "run_times": {"this_property": ["Our DFT code, r²SCAN single point, 19 runs (20 atoms, 32 k-points): 11 to 27 s each on 4 vCPUs (AMD EPYC), summing to 5.7 min.", "Our DFT code, r²SCAN single point, 61 runs (40 atoms, 16 k-points): 12 to 20 s each on 16 vCPUs (AMD EPYC), summing to 16 min.", "Our DFT code, r²SCAN DFPT permittivity and Born charges with their ground state (20 atoms, 24 k-points, further k-points of its own for the field's response): 17 s on 16 vCPUs (AMD EPYC).", "phonopy, phonon spectrum and thermal properties from given force constants (20 atoms): 3 s on 4 vCPUs (AMD EPYC).", "phonopy, phonon spectrum and thermal properties from given force constants (20 atoms): 27 s on 1 vCPU (Intel Xeon).", "phonopy, phonon density of states from given force constants (20 atoms): 4 s on 1 vCPU (Intel Xeon).", "phonopy, phonon dispersion from given force constants (20 atoms): 1 s on 1 vCPU (Intel Xeon).", "Together these used 4.8 vCPU-hours."]}}